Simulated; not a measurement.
{"material": "amorphous Zr₁O₁.₇₁N₀.₁₉ on monolayer MoS₂", "family": "amorphous insulators on monolayer channels", "design": {"channel": "MoS2", "host": "Zr", "guest": null, "share": 0.3, "nitrogen": 0.1}, "what": "one periodic stack of amorphous Zr₁O₁.₇₁N₀.₁₉ and monolayer MoS₂, with two interfaces", "formula": "Mo12Zr38H8N8O68S24", "method": "A stack is periodic, with one perfect trigonal prismatic sheet of 12 formula units between the two faces of a film of the insulator. The film was melted and quenched alone by the learned potential PET-MAD, with every mass set to 25 u, and four hydrogens on each face, which extra anions balance (two H₂O in an oxide). Restraints kept it within 21 Å, the anions apart, and each hydrogen on an anion near its face. That potential, with D3's dispersion, laid the sheet on the film and set the stack's height. Then r²SCAN+rVV10 relaxed its atoms for up to about eight steps at Γ, and r²SCAN at one other k-point lined up the sheet and the film's middle by the potentials at their atoms. The insulator's edges are medians over 6 cells of the glass alone, which PET-MAD quenched and r²SCAN relaxed. They are from PBE0 with 1/ε∞ of exact exchange, in one snapshot of PET-MAD's zero-point and 300 K vibrations. The sheet is cut from the 2H crystal, as r²SCAN+rVV10 relaxes that. Its edges are the free sheet's in HSE06, each moved as spin–orbit coupling moves r²SCAN's. The code is our DFT code, but for the crystal, the spin–orbit shifts and the glass's ε∞, which are VASP's.", "check_against_measurements": {"summary": "This method failed its check, against 20 barriers for holes by photoemission on MoS₂ and WS₂ of one or more layers. A change of insulator was 1.31 eV off (root mean square), where 0.5 was allowed and predicting no change gives 1.28. The values were 1.0 eV off, and the worst, one each of TiO₂ and ZnO, 2.5 eV. Three changes of channel on silica were 0.95 eV off, against 0.57. Six conduction edges by internal photoemission were from 0.4 eV too low to 1.4 eV too high. These figures are from before hydrogen was tethered to the anions in the melt. The channel's gap, which the barrier for electrons subtracts, is unchecked, as are the density, the permittivity and the bonds.", "properties": {}}, "caveats": ["The barriers rest on the dipoles of the film's faces, which the potential and the assumed amount of hydrogen set, and the standard errors leave that out. The potential feels no long-range field, and nothing keeps a film unpolarised. So a stack's barriers are for the film's middle, between faces whose own can differ by 2 eV. An insulator that is grown on a sheet may meet it quite differently, and its screening of the sheet's gap isn't included.", "A stack has a gap if r²SCAN gives it over 0.3 eV at its one k-point. The others are averaged in, and the mean is unsound if they are the majority.", "By our own rule, a cell is partly crystallised if its cations' strongest Bragg peak is over half a perfect crystal's. Glassy ones have 0.15 to 0.4 of it, and some lie between.", "The hybrid's gaps of these glasses can miss those of real films by about 2 eV either way. Silica's is 9.9 eV against a measured 8.9 (Afanas'ev and Stesmans, 2000).", "The quick quench leaves defects in some films, such as molecules of water, or silicon with under four anions."], "against_photoemission": "This very pair wasn't compared. In the check's ZrO₂ on monolayer MoS₂, the barrier for holes is 1.51 eV below one group's measured value. In the check's ZrO₂ on multilayer MoS₂, the barrier for holes is 0.23 eV above one group's measured value. Those two groups' measurements conflict by about 1.7 eV, once the calculated change with thickness is allowed for. Nitrogen moves the valence edge, and this design may miss by another amount.", "this_stack": {"electron_barrier_ev": 2.042, "hole_barrier_ev": 0.605, "r2scan_gap_at_one_k_point_ev": 1.464}, "mean_of_all_stacks": {"electron_barrier_ev": 1.592, "hole_barrier_ev": 1.056, "percent_with_a_gap": 100.0}, "partly_crystallised": false, "strongest_bragg_peak_of_the_cations": 0.231, "closest_pair_across_without_hydrogen": {"atoms": "S–O", "angstrom": 3.17}, "hydrogens_on_no_anion": 0, "quench_ps": 13.8, "structure_from_learned_potential": {"lattice_angstrom": [[11.0, 0.0, 0.0], [-5.5, 9.526, 0.0], [0.0, 0.0, 25.641]], "sites_fractional": [["Mo", 0.1694, 0.6627, 0.0623], ["S", 0.8355, 0.3291, 0.0017], ["S", 0.8361, 0.3301, 0.1228], ["Mo", 0.3359, 0.9955, 0.0626], ["S", 0.0027, 0.6626, 0.0015], ["S", 0.0024, 0.6626, 0.1227], ["Mo", 0.1713, 0.1616, 0.0624], ["S", 0.8356, 0.8283, 0.0019], ["S", 0.8362, 0.8282, 0.1232], ["Mo", 0.3364, 0.4954, 0.0624], ["S", 0.0029, 0.1616, 0.0029], ["S", 0.0024, 0.1617, 0.122], ["Mo", 0.502, 0.8283, 0.0631], ["S", 0.1697, 0.4958, 0.0018], ["S", 0.1694, 0.4959, 0.1228], ["Mo", 0.5033, 0.3293, 0.0624], ["S", 0.1701, 0.9951, 0.0017], ["S", 0.1694, 0.9952, 0.123], ["Mo", 0.6694, 0.6619, 0.0626], ["S", 0.337, 0.3291, 0.0017], ["S", 0.3369, 0.3291, 0.1231], ["Mo", 0.834, 0.9931, 0.0627], ["S", 0.5029, 0.6627, 0.0021], ["S", 0.5026, 0.662, 0.1233], ["Mo", 0.6689, 0.1621, 0.0626], ["S", 0.3368, 0.8295, 0.0022], ["S", 0.3356, 0.8293, 0.1233], ["Mo", 0.8357, 0.4962, 0.0622], ["S", 0.5025, 0.1622, 0.002], ["S", 0.5025, 0.1628, 0.1232], ["Mo", 0.0029, 0.829, 0.0622], ["S", 0.6693, 0.496, 0.0018], ["S", 0.6698, 0.4958, 0.123], ["Mo", 0.0026, 0.33, 0.0623], ["S", 0.6674, 0.9942, 0.0024], ["S", 0.6687, 0.9956, 0.1235], ["O", 0.1961, 0.5428, 0.7914], ["Zr", 0.6991, 0.8313, 0.7427], ["Zr", 0.1688, 0.3411, 0.7801], ["O", 0.1153, 0.7752, 0.8468], ["O", 0.8648, 0.7161, 0.4267], ["O", 0.9291, 0.8432, 0.5587], ["O", 0.6913, 0.4364, 0.6765], ["Zr", 0.9283, 0.0666, 0.8243], ["O", 0.3943, 0.561, 0.416], ["O", 0.1215, 0.3905, 0.583], ["O", 0.4983, 0.1605, 0.6345], ["Zr", 0.3173, 0.1877, 0.642], ["Zr", 0.0658, 0.1755, 0.3915], ["O", 0.008, 0.7725, 0.7546], ["O", 0.4196, 0.5691, 0.5425], ["Zr", 0.1893, 0.7846, 0.6679], ["Zr", 0.1809, 0.4447, 0.2836], ["N", 0.3091, 0.2367, 0.561], ["O", 0.9144, 0.4776, 0.6054], ["O", 0.8905, 0.0053, 0.4293], ["Zr", 0.7112, 0.9914, 0.4019], ["O", 0.5261, 0.8173, 0.77], ["O", 0.2461, 0.8114, 0.5895], ["N", 0.2649, 0.6211, 0.659], ["N", 0.8381, 0.2495, 0.6678], ["Zr", 0.506, 0.4362, 0.5483], ["O", 0.4921, 0.2861, 0.477], ["Zr", 0.8567, 0.6044, 0.7111], ["O", 0.6774, 0.6505, 0.5954], ["O", 0.3246, 0.0476, 0.79], ["Zr", 0.8618, 0.631, 0.5798], ["Zr", 0.4647, 0.4162, 0.4212], ["Zr", 0.4244, 0.6295, 0.6175], ["O", 0.0735, 0.3269, 0.7094], ["O", 0.6026, 0.9657, 0.4687], ["O", 0.0244, 0.4274, 0.4387], ["O", 0.5474, 0.8354, 0.59], ["Zr", 0.0547, 0.4439, 0.6474], ["O", 0.6211, 0.1737, 0.7563], ["O", 0.9839, 0.647, 0.5152], ["O", 0.6554, 0.1439, 0.5616], ["Zr", 0.432, 0.0685, 0.7259], ["N", 0.6338, 0.2022, 0.2989], ["O", 0.9518, 0.7137, 0.3086], ["Zr", 0.9298, 0.1134, 0.6775], ["O", 0.1246, 0.2981, 0.2329], ["O", 0.0714, 0.1035, 0.5001], ["O", 0.2355, 0.9931, 0.6781], ["O", 0.09, 0.0309, 0.359], ["O", 0.706, 0.7533, 0.3094], ["Zr", 0.1228, 0.9556, 0.7955], ["N", 0.3196, 0.7184, 0.476], ["O", 0.2733, 0.8939, 0.3172], ["O", 0.1654, 0.2724, 0.8536], ["O", 0.5543, 0.899, 0.3422], ["O", 0.0038, 0.4557, 0.3081], ["O", 0.6513, 0.1498, 0.3993], ["N", 0.3897, 0.0171, 0.5215], ["Zr", 0.4987, 0.6819, 0.3448], ["O", 0.8029, 0.8982, 0.671], ["Zr", 0.8233, 0.2693, 0.7501], ["O", 0.8738, 0.4775, 0.7737], ["N", 0.108, 0.6924, 0.3947], ["O", 0.1873, 0.6258, 0.2417], ["O", 0.9565, 0.2725, 0.8071], ["Zr", 0.2829, 0.125, 0.4901], ["Zr", 0.7172, 0.3007, 0.6177], ["O", 0.3741, 0.0678, 0.4009], ["Zr", 0.9065, 0.5185, 0.4489], ["O", 0.5741, 0.5479, 0.4782], ["O", 0.8126, 0.0621, 0.7474], ["Zr", 0.0786, 0.636, 0.7874], ["O", 0.05, 0.9969, 0.8577], ["O", 0.1728, 0.3528, 0.3506], ["Zr", 0.3599, 0.6656, 0.7368], ["O", 0.7226, 0.832, 0.5098], ["Zr", 0.5172, 0.7225, 0.48], ["O", 0.4152, 0.2587, 0.7127], ["Zr", 0.7899, 0.6468, 0.3563], ["Zr", 0.1753, 0.9183, 0.3855], ["Zr", 0.4885, 0.0456, 0.3392], ["O", 0.2641, 0.2593, 0.4314], ["Zr", 0.2141, 0.8058, 0.5091], ["Zr", 0.4677, 0.9784, 0.593], ["Zr", 0.8026, 0.2977, 0.3412], ["O", 0.7634, 0.3438, 0.4797], ["O", 0.1228, 0.1619, 0.6441], ["O", 0.0765, 0.1105, 0.7635], ["Zr", 0.7584, 0.8628, 0.5876], ["O", 0.8936, 0.0809, 0.5946], ["O", 0.423, 0.9165, 0.6723], ["O", 0.7013, 0.6343, 0.741], ["O", 0.6786, 0.4296, 0.5674], ["O", 0.431, 0.4323, 0.633], ["O", 0.8558, 0.1284, 0.8961], ["O", 0.569, 0.5198, 0.3569], ["O", 0.0394, 0.5828, 0.7019], ["O", 0.9636, 0.7224, 0.6468], ["O", 0.6278, 0.7761, 0.4092], ["O", 0.5253, 0.6713, 0.6882], ["O", 0.4096, 0.5557, 0.2748], ["O", 0.3689, 0.4712, 0.7528], ["Zr", 0.9284, 0.8843, 0.4797], ["Zr", 0.5245, 0.4743, 0.7051], ["Zr", 0.2095, 0.582, 0.4149], ["O", 0.8787, 0.1621, 0.3588], ["O", 0.2913, 0.6384, 0.3382], ["Zr", 0.593, 0.1496, 0.482], ["O", 0.801, 0.8678, 0.8091], ["O", 0.7933, 0.4668, 0.3775], ["N", 0.1367, 0.9178, 0.466], ["O", 0.2552, 0.7824, 0.7469], ["Zr", 0.0969, 0.2067, 0.5672], ["Zr", 0.1158, 0.6806, 0.3115], ["H", 0.0864, 0.2345, 0.204], ["H", 0.2688, 0.6898, 0.222], ["H", 0.7611, 0.8319, 0.287], ["H", 0.4603, 0.5202, 0.2557], ["H", 0.2006, 0.2183, 0.8708], ["H", 0.9009, 0.2294, 0.8921], ["H", 0.09, 0.7832, 0.882], ["H", 0.8829, 0.1128, 0.9308]]}, "structure_after_r2scan": {"lattice_angstrom": [[11.0, 0.0, 0.0], [-5.5, 9.526, 0.0], [0.0, 0.0, 25.641]], "sites_fractional": [["Mo", 0.1722, 0.6379, 0.0716], ["S", 0.8391, 0.305, 0.0107], ["S", 0.8397, 0.3053, 0.1327], ["Mo", 0.3393, 0.9717, 0.0716], ["S", 0.0057, 0.6383, 0.0107], ["S", 0.0058, 0.6385, 0.1325], ["Mo", 0.1734, 0.138, 0.0714], ["S", 0.8387, 0.8043, 0.0104], ["S", 0.839, 0.8045, 0.1325], ["Mo", 0.3386, 0.4711, 0.0715], ["S", 0.0057, 0.1376, 0.0111], ["S", 0.0053, 0.137, 0.1316], ["Mo", 0.5056, 0.8046, 0.0717], ["S", 0.1722, 0.4715, 0.0104], ["S", 0.1723, 0.4715, 0.1324], ["Mo", 0.5058, 0.3049, 0.0717], ["S", 0.173, 0.9713, 0.0105], ["S", 0.1726, 0.9715, 0.1324], ["Mo", 0.6723, 0.638, 0.0716], ["S", 0.3396, 0.305, 0.0105], ["S", 0.3388, 0.3048, 0.1326], ["Mo", 0.8379, 0.9702, 0.0715], ["S", 0.5054, 0.6379, 0.0107], ["S", 0.5055, 0.6377, 0.1325], ["Mo", 0.6726, 0.1383, 0.0718], ["S", 0.339, 0.8047, 0.0108], ["S", 0.339, 0.8047, 0.1325], ["Mo", 0.8393, 0.4717, 0.0717], ["S", 0.5061, 0.1384, 0.0108], ["S", 0.5058, 0.1383, 0.1327], ["Mo", 0.0058, 0.805, 0.0714], ["S", 0.6725, 0.4714, 0.0108], ["S", 0.6725, 0.4716, 0.1326], ["Mo", 0.0059, 0.3054, 0.0716], ["S", 0.6716, 0.9712, 0.0108], ["S", 0.6723, 0.9711, 0.1326], ["O", 0.1995, 0.5488, 0.7882], ["Zr", 0.6969, 0.8367, 0.7368], ["Zr", 0.1762, 0.3508, 0.777], ["O", 0.1222, 0.7762, 0.8457], ["O", 0.8937, 0.7775, 0.4195], ["O", 0.9275, 0.8527, 0.5554], ["O", 0.6945, 0.4448, 0.6708], ["Zr", 0.9314, 0.0603, 0.8167], ["O", 0.4083, 0.5827, 0.4098], ["O", 0.1553, 0.4141, 0.5845], ["O", 0.4991, 0.1638, 0.632], ["Zr", 0.3225, 0.1973, 0.6374], ["Zr", 0.0553, 0.2088, 0.4063], ["O", 0.0087, 0.7769, 0.7511], ["O", 0.4298, 0.5745, 0.5347], ["Zr", 0.1869, 0.794, 0.6658], ["Zr", 0.1564, 0.4441, 0.2872], ["N", 0.3133, 0.2402, 0.5561], ["O", 0.9179, 0.482, 0.6013], ["O", 0.8721, 0.0418, 0.4383], ["Zr", 0.7036, 0.0022, 0.3955], ["O", 0.5264, 0.8282, 0.7622], ["O", 0.2394, 0.8231, 0.5871], ["N", 0.2638, 0.6343, 0.6548], ["N", 0.8429, 0.2556, 0.663], ["Zr", 0.5123, 0.4405, 0.5402], ["O", 0.5017, 0.2925, 0.472], ["Zr", 0.8572, 0.6053, 0.709], ["O", 0.6808, 0.6556, 0.5908], ["O", 0.343, 0.0582, 0.7855], ["Zr", 0.8634, 0.6397, 0.5767], ["Zr", 0.4762, 0.423, 0.4145], ["Zr", 0.4092, 0.6212, 0.6101], ["O", 0.0699, 0.3331, 0.7076], ["O", 0.5905, 0.9586, 0.4623], ["O", 0.0353, 0.4195, 0.4432], ["O", 0.5396, 0.8331, 0.5868], ["Zr", 0.057, 0.4541, 0.6446], ["O", 0.6369, 0.1876, 0.7521], ["O", 0.9797, 0.6474, 0.512], ["O", 0.6547, 0.1409, 0.5607], ["Zr", 0.4493, 0.0868, 0.7205], ["N", 0.6013, 0.2113, 0.3021], ["O", 0.9593, 0.7511, 0.3199], ["Zr", 0.9362, 0.1206, 0.6717], ["O", 0.0979, 0.2825, 0.2424], ["O", 0.0817, 0.1337, 0.491], ["O", 0.2318, 0.003, 0.6833], ["O", 0.0711, 0.0565, 0.3734], ["O", 0.693, 0.7565, 0.2977], ["Zr", 0.1428, 0.9745, 0.7772], ["N", 0.3204, 0.7193, 0.4748], ["O", 0.2479, 0.8952, 0.3212], ["O", 0.2098, 0.2818, 0.8436], ["O", 0.5336, 0.902, 0.3397], ["O", 0.9787, 0.4598, 0.3088], ["O", 0.6257, 0.1497, 0.3982], ["N", 0.3912, 0.0209, 0.5174], ["Zr", 0.4912, 0.6913, 0.3379], ["O", 0.8038, 0.9062, 0.6657], ["Zr", 0.8382, 0.276, 0.7471], ["O", 0.8791, 0.4819, 0.7712], ["N", 0.0938, 0.6791, 0.3989], ["O", 0.1658, 0.6244, 0.2432], ["O", 0.9642, 0.271, 0.807], ["Zr", 0.2867, 0.1327, 0.4806], ["Zr", 0.7197, 0.3055, 0.6136], ["O", 0.3388, 0.0761, 0.3996], ["Zr", 0.9144, 0.5147, 0.449], ["O", 0.5886, 0.5576, 0.4698], ["O", 0.8186, 0.0673, 0.7425], ["Zr", 0.0825, 0.6433, 0.7866], ["O", 0.0609, 0.9947, 0.8434], ["O", 0.1602, 0.3782, 0.358], ["Zr", 0.3597, 0.6732, 0.7306], ["O", 0.7197, 0.8377, 0.5066], ["Zr", 0.5204, 0.7289, 0.4734], ["O", 0.4235, 0.271, 0.708], ["Zr", 0.7772, 0.6768, 0.3587], ["Zr", 0.1276, 0.9105, 0.3857], ["Zr", 0.4584, 0.0471, 0.3423], ["O", 0.2764, 0.2942, 0.4321], ["Zr", 0.2141, 0.8118, 0.5053], ["Zr", 0.4648, 0.9781, 0.5898], ["Zr", 0.7727, 0.3079, 0.343], ["O", 0.7738, 0.3336, 0.4775], ["O", 0.1301, 0.1729, 0.6394], ["O", 0.0787, 0.1165, 0.7534], ["Zr", 0.7534, 0.8662, 0.5849], ["O", 0.9043, 0.0894, 0.5886], ["O", 0.4201, 0.9241, 0.6695], ["O", 0.7029, 0.6434, 0.7347], ["O", 0.6833, 0.4341, 0.5618], ["O", 0.4322, 0.4353, 0.6265], ["O", 0.8904, 0.1284, 0.8952], ["O", 0.5632, 0.5316, 0.3487], ["O", 0.0398, 0.5874, 0.6987], ["O", 0.9628, 0.7271, 0.6445], ["O", 0.6508, 0.7891, 0.3973], ["O", 0.5227, 0.6776, 0.6799], ["O", 0.3843, 0.5485, 0.2732], ["O", 0.3701, 0.4812, 0.745], ["Zr", 0.9277, 0.9144, 0.4789], ["Zr", 0.5272, 0.4851, 0.6983], ["Zr", 0.2126, 0.58, 0.4138], ["O", 0.8631, 0.182, 0.3595], ["O", 0.2783, 0.6464, 0.3356], ["Zr", 0.5945, 0.1494, 0.4814], ["O", 0.7862, 0.8677, 0.8062], ["O", 0.7784, 0.4866, 0.3834], ["N", 0.1328, 0.9259, 0.4676], ["O", 0.252, 0.7857, 0.7438], ["Zr", 0.1098, 0.2245, 0.5625], ["Zr", 0.101, 0.6822, 0.3159], ["H", 0.0778, 0.1974, 0.2252], ["H", 0.2575, 0.6883, 0.2291], ["H", 0.749, 0.841, 0.2781], ["H", 0.4309, 0.5014, 0.2591], ["H", 0.212, 0.2032, 0.8593], ["H", 0.9232, 0.2271, 0.8889], ["H", 0.0764, 0.814, 0.8673], ["H", 0.9275, 0.1209, 0.9287]]}, "definitions": "The barrier for holes is the channel's valence edge less the insulator's, and that for electrons is the insulator's conduction edge less the channel's. By our own rule, the glass's valence edge passes over one filled level for every 20 anions, which in oxides usually puts it 0.2 to 0.7 eV under the highest, and with nitrogen can put it further. Its conduction edge passes over up to as many empty levels that are spread over fewer than ten atoms.", "run_times": ["r²SCAN and HSE06 on the channel in our DFT code, 2 runs (3 to 12 atoms): 8 to 30 s each on 16 vCPUs (AMD EPYC, Intel Xeon).", "melt, quench and vibrations of the glass with PET-MAD, 6 runs (99 atoms): 1,173 to 2,043 s each on 4 vCPUs (AMD EPYC, Intel Xeon).", "r²SCAN relaxation of the glass in our DFT code, 6 runs (99 atoms): 108 to 392 s each on 16 vCPUs (AMD EPYC).", "levels of the glass in our DFT code, once with HSE06 and twice with dielectric-dependent PBE0, 6 runs (99 atoms): 217 to 528 s each on 16 vCPUs (AMD EPYC, Intel Xeon).", "melt and quench of the film with PET-MAD, 16 runs (122 atoms): 1,449 to 2,379 s each on 4 vCPUs (AMD EPYC).", "relaxation of the sheet on the film with PET-MAD and D3, 16 runs (158 atoms): 440 to 732 s each on 4 vCPUs (AMD EPYC).", "r²SCAN+rVV10 relaxation of the stack in our DFT code, 16 runs (158 atoms): 68 to 264 s each on 16 vCPUs (AMD EPYC, Intel Xeon)."]}